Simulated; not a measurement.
{"formula": "Mg3CdO4", "space_group": "Pmmm", "property": "dielectric response", "method": {"name": "r²SCAN perturbation theory, at 0 K", "program": "dft", "known_error": "In our tests against measurements, in r²SCAN, electronic permittivities of main-group and closed-shell compounds were typically 4% too high (65 crystals), and static ones under 20 were 4% off (85, mostly measured at room temperature)."}, "notes": ["The indices and the reflectance, at normal incidence, hold well below the gap and above the vibrations, and the polarisability is by Clausius and Mossotti's relation. A single permittivity is a mean over directions, and the single index and the reflectance follow from the mean electronic permittivity. The principal indices are listed lowest first, and the birefringence is their spread.", "Tensors have x along a and y in the plane of a and b, and a Born tensor is that of the atom at its site's listed position, with a row for each direction of the field. An element's sites are numbered in the structure's order.", "The listed frequencies are harmonic, at Γ and transverse, with each degenerate set given once. Stability away from Γ wasn't calculated.", "The remaining notes are on the crystal's structure and ground state.", "The gap in r²SCAN is typically 20 to 30% too narrow, by our tests."], "caution": "The crystal's structure or ground state is in some doubt; see the notes after the results.", "structure": {"cell": {"a": 3.06, "b": 4.381, "c": 6.207}, "sites": [["Mg", "1a", 0, 0, 0], ["Mg", "2t", 0.5, 0.5, 0.2396], ["Cd", "1c", 0, 0, 0.5], ["O", "1e", 0, 0.5, 0], ["O", "1g", 0, 0.5, 0.5], ["O", "2s", 0.5, 0, 0.2234]], "relaxed_in": "r²SCAN", "starting_structure": "a calculated one from the Open Quantum Materials Database"}, "values": {"static_permittivity": 16.2, "electronic_permittivity": 3.57, "ionic_permittivity": 12.6, "refractive_index": 1.89, "principal_refractive_indices": [1.867, 1.886, 1.916], "birefringence": 0.049, "reflectance_below_the_gap": 0.095, "electronic_polarisability_Å3_per_formula_unit": 9.17, "static_permittivity_tensor": [[17.9, 0, 0], [0, 16.9, 0], [0, 0, 13.7]], "electronic_permittivity_tensor": [[3.49, 0, 0], [0, 3.67, 0], [0, 0, 3.56]], "born_charges_e": [{"site": "Mg1", "mean": 2.08, "tensor": [[2.03, 0, 0], [0, 1.96, 0], [0, 0, 2.26]]}, {"site": "Mg2", "mean": 2.06, "tensor": [[2.04, 0, 0], [0, 2.09, 0], [0, 0, 2.06]]}, {"site": "Cd", "mean": 2.23, "tensor": [[2.28, 0, 0], [0, 2.31, 0], [0, 0, 2.09]]}, {"site": "O1", "mean": -2.08, "tensor": [[-2.03, 0, 0], [0, -2.05, 0], [0, 0, -2.15]]}, {"site": "O2", "mean": -2.08, "tensor": [[-1.94, 0, 0], [0, -2.42, 0], [0, 0, -1.87]]}, {"site": "O3", "mean": -2.14, "tensor": [[-2.21, 0, 0], [0, -1.99, 0], [0, 0, -2.23]]}], "infrared_active_frequencies_cm-1": [123, 182, 191, 193, 259, 275, 276, 324, 340, 374, 447, 450, 465, 507, 572], "permittivity_that_each_adds": [2.0, 0.31, 0.16, 0.93, 3.91, 2.56, 0.51, 0.0, 0.04, 0.87, 0.37, 0.51, 0.0, 0.24, 0.18], "other_optical_frequencies_cm-1": [213, 267, 326, 373, 380, 590], "highest_polar_longitudinal_frequency_cm-1": 667}, "ground_state": {"method": "r²SCAN", "program": "dft", "energy_above_hull_meV_per_atom": 83, "magnetic_order": "none"}, "notes_on_the_results": {"notes": ["Of the 12.6 that the ions add to the mean permittivity, 3.91 comes from the vibration at 259 cm⁻¹ (kinetic energy 52% O and 48% Mg), 2.56 from that at 275 cm⁻¹ (60% O and 40% Mg) and 2.00 from that at 123 cm⁻¹ (44% O, 44% Cd and 12% Mg). The polar vibrations' mean frequency, weighted by what each adds and taken over inverse squares, is 212 cm⁻¹.", "The lowest optical vibration's kinetic energy is 44% O, 44% Cd and 12% Mg, and the highest one's 86% O and 14% Mg.", "The structure's symmetry forbids piezoelectricity.", "The remaining notes are on the crystal's structure and ground state.", "Another structure of this formula, one built by analogy with a form of Ca₃CdO₄, in space group Cmmm, lies 6 meV per atom below the crystal."]}, "run_times": {"this_property": ["r²SCAN DFPT Γ-point phonons, permittivity and Born charges with their ground state (8 atoms, 108 k-points, further k-points of its own for the field's response): 18 s on 16 vCPUs (Intel Xeon)."]}}